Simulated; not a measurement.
{"formula": "CaPdBi", "space_group": "Pnma", "property": "plasma frequency and Fermi velocity", "method": {"name": "r²SCAN", "program": "The DFT code and BoltzTraP2 26.3.1", "known_error": "In our tests on 28 metals, its plasma frequencies missed the measured ones by 13% in the median and were mostly too high, most of all in the magnets Fe and FeSn, at 1.7 and 2.6 times the measured."}, "notes": ["BoltzTraP2 interpolated the bands from 868 irreducible k-points. The sums over the Fermi surface are at 300 K, without spin–orbit coupling. The plasma frequency is Drude's, unscreened. All electrons are taken to have one mean free path λ, which isn't calculated. Correlations that make electrons heavier are left out."], "structure": {"cell": {"a": 7.487, "b": 4.769, "c": 8.126}, "sites": [["Ca", "4c", 0.0069, 0.25, 0.2058], ["Pd", "4c", 0.3097, 0.25, 0.921], ["Bi", "4c", 0.1987, 0.25, 0.5932]], "relaxed_in": "r²SCAN", "starting_structure": "a calculated one from the Materials Project"}, "values": {"plasma_frequency_eV": 3.56, "rms_fermi_velocity_1e5_m_per_s": 4.91, "resistivity_times_mean_free_path_1e-16_ohm_m2": 20.3, "lowest_plasma_frequency_eV": 3.1, "highest_plasma_frequency_eV": 4.2, "resistivity_times_mean_free_path_along_best_axis_1e-16_ohm_m2": 14.3, "resistivity_times_mean_free_path_along_worst_axis_1e-16_ohm_m2": 26.2}, "ground_state": {"method": "r²SCAN", "program": "dft", "energy_above_hull_meV_per_atom": 0, "magnetic_order": "none"}, "notes_on_the_results": {"notes": ["The plasma frequency is 4.20 eV along b, 3.27 along c and 3.10 along a, with a root mean square of 3.56. On their own k-mesh, these sums have 0.49 states per eV and atom at the Fermi level.", "The resistivity times λ is 14.3 × 10⁻¹⁶ Ω m² along b, 25.1 along a and 26.2 along c, with a harmonic mean of 20.3."]}, "run_times": {"this_property": ["r²SCAN single point with band energies, 7 runs (12 atoms, 160 k-points): from 11 s (bands at 60 k-points) to 42 s (bands at 868 k-points) on 16 vCPUs (AMD EPYC), summing to 3.0 min.", "BoltzTraP2, band interpolation and Boltzmann transport, 4 runs (12 atoms, 6 bands): from 3 s (60 irreducible k-points) to 5 s (868 irreducible k-points) on 4 vCPUs (AMD EPYC), summing to 14 s.", "Together these used 49 vCPU-minutes."]}}